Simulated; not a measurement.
{"material": "amorphous SiO₂/largely crystalline HfO₂ with an oxide layer of 50% Be and 50% Nb", "family": "dipole layers between amorphous silica and largely crystalline hafnia", "design": {"dopant": "Nb", "codopant": "Be", "share": 50}, "added_cations_1e14_per_cm2": {"Be": 3.63, "Nb": 3.63}, "method": "Learned potentials made this structure. NEP89 quenched the two films, and PET-MAD relaxed them, and then, with every mass set to 25 u, melted the middle of the stack at 5000 K, held it at 3200 K for 4.5 ps, cooled it to 1400 K in 9 ps and then to 100 K, and relaxed it. r²SCAN at 500 eV (PAW, Γ point, dipole correction) then relaxed it for up to 12 steps, towards 0.12 eV/Å. Atoms tagged 0 stayed where the potentials put them, and those tagged 2 moved as one body. The undoped stacks' and crystalline oxides' values were calculated beforehand in the DFT code, with the same PAW files. A threshold shift is the vacuum step of a blank, which is the same stack with a layer of HfO₂, less this stack's.", "check_against_measurements": "This method missed its check: for six elements, differences between mean shifts were 0.32 V off, where 0.25 was allowed and predicting no change gives 0.44. That supports a large change's direction, and not its size. The other quantities are unchecked. No measured shift was compared for Be. No measured shift was compared for Nb.", "limits": "There is no silicon channel, gate metal or fixed charge, and the layer was put at the interface by hand. The potentials have no explicit long-range electrostatics. PET-MAD's energies favour large dipoles more than r²SCAN's do, so it probably exaggerates differences between layers. The slab's free faces can set its gap. The melt's height is fixed by an assumed volume for each oxide, which the added thickness mostly repeats.", "note": "This is one small glass. Its step scatters from glass to glass by 0.6 to 1.2 V, depending on the layer, so only the mean of many is a prediction. A state's shares are as the DFT code divides it among the atoms, and another division would give other shares.", "zero_of_the_shifts": "The blank only adds HfO₂ to HfO₂, which should shift nothing, yet its vacuum step lies 0.26 ± 0.05 V from that of the stack with no layer, for an unknown cause. So the zero of these shifts is unsure by about that much, and those from the blank were mostly more negative than the measured ones. This layer's mean shift is negative from the blank and positive from the stack with no layer, so the calculation doesn't show which way it moves a threshold.", "threshold_shift_of_all_cells_V": {"mean": -0.103, "standard_error": 0.074, "cells": 126, "mean_from_the_stack_with_no_layer": 0.166}, "r2SCAN": {"vacuum_step_hafnia_less_silica_eV": -1.494, "slab_gap_eV": 3.402, "highest_filled_state_shares": {"O": 0.93, "Si": 0.0, "Hf": 0.07, "Nb": 0.0, "Be": 0.0}, "lowest_empty_state_shares": {"O": 0.32, "Si": 0.0, "Hf": 0.05, "Nb": 0.62, "Be": 0.01}, "threshold_shift_V": -0.124, "largest_force_left_eV_per_angstrom": 0.094, "dopants": {"Be": {"effective_coordination_number": 2.94, "oxygen_bond_angstrom": 1.543, "share_of_its_oxygens_on_Si": 0.2, "share_of_its_oxygens_on_Hf": 0.4}, "Nb": {"effective_coordination_number": 4.62, "oxygen_bond_angstrom": 1.907, "share_of_its_oxygens_on_Si": 0.12, "share_of_its_oxygens_on_Hf": 0.5}}, "Si_O_Si_bridges": 45, "oxygens_on_one_Si": 6, "O_O_bonds": 0}, "structure_from_the_learned_potentials": {"cell_angstrom": [10.5, 10.5, 29.0], "elements": "O O O O Si O Si O O O O O Si O O Si Si Si O Si Si O O O Si O Si O O Si O O O Si O O O O O Si Si O O Si O O O O O Si Si O O O O O O Si Si O Si O O O Si Si O O Si O O Si O O Hf Hf O O O O O O O O O Hf Hf O Hf O Hf Hf Hf Hf O O Hf O Hf O O O O O O O O Hf Hf O Hf Hf Hf O O O Hf O O O O O O Hf O Hf O O O O O O Hf Hf O O O Hf O O O O Hf Hf O Nb O Be Be O O Nb O O Nb O O Nb O O O Be O Be O O", "tags": "1011000011011110101110010000111011011111000100010111010000001110010100101121121211222112121112222122121112122222112222212112111112122121111222121111111111111111111111", "positions_angstrom": [[3.572, 8.254, 10.57], [8.443, 6.073, 7.909], [6.065, 3.828, 11.662], [4.912, 10.106, 11.891], [9.724, 2.888, 8.391], [2.887, 0.908, 8.095], [4.263, 3.494, 7.063], [10.034, 6.24, 5.899], [0.79, 9.078, 10.221], [10.053, 0.592, 11.343], [4.219, 4.968, 6.396], [9.967, 6.398, 10.37], [3.55, 1.807, 9.311], [4.707, 5.916, 10.589], [0.933, 6.555, 12.524], [7.697, 0.242, 5.92], [2.157, 3.202, 11.629], [8.454, 5.959, 6.276], [7.29, 0.933, 11.346], [0.825, 5.826, 11.132], [4.829, 4.883, 11.818], [3.634, 6.554, 8.258], [2.22, 6.694, 6.094], [1.668, 7.785, 17.641], [1.938, 1.7, 7.009], [7.77, 4.581, 5.686], [6.352, 8.117, 6.18], [4.83, 7.526, 6.036], [7.778, 5.019, 10.212], [5.903, 0.256, 10.775], [8.652, 3.004, 11.823], [3.028, 2.708, 6.307], [8.91, 8.854, 9.122], [9.023, 5.57, 9.339], [8.655, 2.882, 7.203], [9.032, 1.921, 9.487], [3.781, 8.221, 13.314], [3.897, 6.106, 16.008], [2.436, 2.138, 10.43], [8.773, 1.572, 11.035], [7.491, 9.409, 8.563], [9.236, 10.458, 5.477], [0.541, 7.594, 7.994], [0.59, 9.853, 11.623], [6.641, 9.567, 5.448], [3.904, 3.24, 8.655], [10.012, 4.357, 9.025], [6.508, 9.633, 9.809], [6.643, 8.289, 7.763], [3.512, 6.766, 9.869], [7.639, 4.257, 11.628], [2.163, 9.998, 12.124], [7.672, 0.173, 7.554], [10.346, 8.992, 12.827], [0.144, 10.117, 7.762], [0.609, 8.67, 5.593], [5.844, 3.1, 6.892], [0.024, 8.908, 8.842], [0.727, 7.261, 6.394], [7.322, 1.73, 5.368], [6.688, 5.61, 13.959], [0.909, 4.192, 11.353], [2.079, 6.132, 10.174], [1.306, 0.767, 5.837], [0.179, 10.134, 6.131], [3.601, 9.11, 11.976], [0.671, 2.4, 7.81], [7.848, 5.317, 12.862], [3.73, 6.478, 6.66], [7.495, 7.1, 5.634], [4.932, 1.223, 9.906], [7.357, 3.101, 6.275], [3.806, 8.98, 16.264], [2.552, 0.256, 18.127], [7.372, 7.17, 23.204], [0.955, 3.761, 19.496], [10.25, 0.916, 13.812], [8.52, 1.92, 23.632], [5.969, 9.321, 15.189], [8.846, 3.672, 21.819], [4.767, 3.974, 18.576], [6.323, 7.727, 17.439], [3.27, 5.417, 23.629], [0.872, 3.668, 21.626], [0.833, 8.92, 23.584], [1.034, 0.149, 19.527], [6.492, 3.529, 19.527], [8.522, 8.918, 23.632], [3.554, 5.363, 17.803], [6.121, 3.672, 21.619], [3.603, 8.922, 18.375], [3.69, 1.97, 18.436], [0.825, 7.252, 19.58], [7.373, 3.67, 23.205], [3.276, 8.924, 23.628], [6.08, 8.922, 23.573], [4.712, 8.922, 22.098], [9.359, 8.087, 17.108], [9.964, 8.921, 22.11], [3.275, 1.921, 23.628], [8.565, 1.986, 15.936], [3.592, 3.67, 21.811], [7.509, 8.866, 19.669], [3.484, 0.739, 14.762], [2.228, 2.12, 19.792], [3.596, 7.171, 21.819], [1.182, 10.09, 15.48], [4.712, 1.922, 22.098], [7.375, 0.169, 23.205], [0.831, 1.922, 23.586], [9.963, 1.922, 22.111], [2.125, 3.669, 23.209], [6.489, 0.018, 19.446], [7.417, 3.344, 17.684], [8.845, 7.174, 21.813], [6.075, 5.421, 23.576], [2.125, 7.17, 23.209], [6.122, 7.169, 21.617], [0.874, 7.173, 21.625], [10.231, 5.472, 20.002], [3.595, 0.173, 21.812], [10.384, 3.299, 17.808], [4.97, 9.057, 19.936], [2.13, 0.17, 23.21], [10.262, 8.911, 19.992], [6.309, 7.318, 19.406], [7.564, 0.07, 17.527], [10.203, 1.882, 19.934], [5.054, 1.843, 19.935], [0.828, 5.425, 23.577], [2.064, 5.515, 19.18], [8.518, 5.423, 23.628], [4.709, 5.42, 22.1], [4.69, 7.622, 14.994], [6.079, 1.923, 23.572], [2.239, 8.845, 19.841], [6.899, 5.436, 19.65], [9.061, 1.669, 18.077], [7.624, 1.737, 19.587], [8.848, 0.17, 21.819], [0.874, 0.17, 21.629], [6.123, 0.17, 21.619], [7.621, 8.836, 16.499], [9.959, 5.424, 22.104], [4.998, 2.212, 16.572], [1.47, 1.248, 14.411], [10.355, 0.182, 17.877], [9.714, 9.992, 13.88], [1.092, 3.194, 16.878], [5.213, 5.692, 13.211], [2.412, 3.521, 17.613], [0.513, 8.612, 16.383], [8.634, 9.829, 14.931], [4.295, 6.915, 18.814], [4.866, 0.244, 15.82], [3.47, 4.078, 11.974], [1.925, 2.278, 12.908], [6.77, 2.805, 16.013], [0.454, 7.523, 14.943], [4.964, 0.101, 17.887], [6.534, 1.186, 14.894], [8.082, 0.774, 15.082], [6.664, 4.302, 14.94], [0.413, 7.594, 13.41], [6.713, 6.963, 14.796], [1.167, 2.605, 15.527]]}, "structure_after_r2SCAN": {"cell_angstrom": [10.5, 10.5, 29.0], "elements": "O O O O Si O Si O O O O O Si O O Si Si Si O Si Si O O O Si O Si O O Si O O O Si O O O O O Si Si O O Si O O O O O Si Si O O O O O O Si Si O Si O O O Si Si O O Si O O Si O O Hf Hf O O O O O O O O O Hf Hf O Hf O Hf Hf Hf Hf O O Hf O Hf O O O O O O O O Hf Hf O Hf Hf Hf O O O Hf O O O O O O Hf O Hf O O O O O O Hf Hf O O O Hf O O O O Hf Hf O Nb O Be Be O O Nb O O Nb O O Nb O O O Be O Be O O", "tags": "1011000011011110101110010000111011011111000100010111010000001110010100101121121211222112121112222122121112122222112222212112111112122121111222121111111111111111111111", "positions_angstrom": [[3.574, 8.256, 10.58], [8.443, 6.073, 7.909], [6.049, 3.844, 11.659], [4.905, 10.107, 11.898], [9.724, 2.888, 8.391], [2.887, 0.908, 8.095], [4.263, 3.494, 7.063], [10.034, 6.24, 5.899], [0.747, 9.087, 10.242], [10.04, 0.627, 11.369], [4.219, 4.968, 6.396], [9.962, 6.411, 10.371], [3.529, 1.816, 9.32], [4.681, 5.9, 10.584], [0.934, 6.653, 12.52], [7.697, 0.242, 5.92], [2.12, 3.208, 11.65], [8.454, 5.959, 6.276], [7.27, 0.965, 11.35], [0.82, 5.87, 11.151], [4.798, 4.876, 11.82], [3.634, 6.554, 8.258], [2.22, 6.694, 6.094], [1.487, 7.88, 17.68], [1.938, 1.7, 7.009], [7.77, 4.581, 5.686], [6.352, 8.117, 6.18], [4.83, 7.526, 6.036], [7.781, 5.041, 10.231], [5.891, 0.266, 10.781], [8.631, 3.038, 11.845], [3.028, 2.708, 6.307], [8.906, 8.844, 9.109], [9.024, 5.572, 9.344], [8.655, 2.882, 7.203], [9.033, 1.94, 9.505], [3.737, 8.263, 13.347], [3.749, 6.185, 16.079], [2.406, 2.156, 10.436], [8.757, 1.607, 11.056], [7.491, 9.409, 8.563], [9.236, 10.458, 5.477], [0.541, 7.594, 7.994], [0.565, 9.878, 11.641], [6.641, 9.567, 5.448], [3.904, 3.24, 8.655], [10.012, 4.357, 9.025], [6.514, 9.656, 9.81], [6.643, 8.289, 7.763], [3.504, 6.771, 9.869], [7.616, 4.292, 11.652], [2.146, 10.001, 12.107], [7.672, 0.173, 7.554], [10.312, 9.064, 12.878], [0.144, 10.117, 7.762], [0.609, 8.67, 5.593], [5.844, 3.1, 6.892], [0.024, 8.908, 8.842], [0.727, 7.261, 6.394], [7.322, 1.73, 5.368], [6.598, 5.644, 13.976], [0.9, 4.242, 11.395], [2.064, 6.156, 10.175], [1.306, 0.767, 5.837], [0.179, 10.134, 6.131], [3.585, 9.122, 11.984], [0.671, 2.4, 7.81], [7.78, 5.357, 12.893], [3.73, 6.478, 6.66], [7.495, 7.1, 5.634], [4.901, 1.22, 9.918], [7.357, 3.101, 6.275], [3.668, 9.034, 16.325], [2.331, 0.345, 18.227], [7.069, 7.281, 23.271], [0.69, 3.886, 19.559], [10.113, 1.0, 13.86], [8.217, 2.031, 23.699], [5.847, 9.352, 15.288], [8.543, 3.782, 21.886], [4.511, 4.087, 18.651], [6.189, 7.759, 17.516], [2.966, 5.527, 23.697], [0.569, 3.778, 21.693], [0.53, 9.03, 23.652], [0.788, 0.239, 19.603], [6.236, 3.634, 19.589], [8.218, 9.029, 23.699], [3.306, 5.468, 17.867], [5.817, 3.783, 21.686], [3.359, 9.013, 18.438], [3.431, 2.083, 18.499], [0.538, 7.366, 19.63], [7.069, 3.781, 23.273], [2.972, 9.034, 23.696], [5.776, 9.032, 23.64], [4.408, 9.033, 22.166], [9.218, 8.119, 17.198], [9.66, 9.031, 22.177], [2.971, 2.031, 23.695], [8.396, 2.041, 16.046], [3.288, 3.781, 21.878], [7.237, 8.977, 19.793], [3.338, 0.803, 14.85], [1.973, 2.243, 19.849], [3.293, 7.282, 21.886], [1.03, 10.16, 15.515], [4.408, 2.033, 22.166], [7.072, 0.28, 23.272], [0.527, 2.033, 23.654], [9.66, 2.032, 22.178], [1.822, 3.78, 23.276], [6.228, 0.124, 19.532], [7.183, 3.448, 17.748], [8.541, 7.284, 21.881], [5.772, 5.532, 23.643], [1.822, 7.281, 23.277], [5.819, 7.28, 21.684], [0.571, 7.284, 21.692], [9.96, 5.574, 20.064], [3.292, 0.284, 21.879], [10.153, 3.388, 17.864], [4.701, 9.161, 20.004], [1.826, 0.281, 23.278], [9.992, 9.021, 20.057], [6.063, 7.41, 19.49], [7.359, 0.126, 17.618], [9.936, 1.991, 20.005], [4.782, 1.949, 19.997], [0.524, 5.535, 23.644], [1.805, 5.637, 19.252], [8.214, 5.534, 23.696], [4.405, 5.531, 22.168], [4.586, 7.667, 15.058], [5.776, 2.034, 23.64], [1.971, 8.923, 19.9], [6.657, 5.53, 19.749], [8.831, 1.755, 18.169], [7.36, 1.839, 19.666], [8.544, 0.281, 21.886], [0.57, 0.28, 21.697], [5.819, 0.28, 21.686], [7.474, 8.897, 16.607], [9.656, 5.534, 22.172], [4.828, 2.286, 16.632], [1.324, 1.342, 14.476], [10.145, 0.285, 17.949], [9.636, 10.053, 13.945], [0.861, 3.298, 16.935], [5.143, 5.702, 13.204], [2.175, 3.638, 17.667], [0.334, 8.675, 16.4], [8.567, 9.876, 15.035], [4.077, 7.008, 18.875], [4.713, 0.289, 15.907], [3.457, 4.045, 11.986], [1.836, 2.292, 12.932], [6.592, 2.865, 16.072], [0.341, 7.568, 14.971], [4.742, 0.186, 17.947], [6.401, 1.208, 15.006], [7.955, 0.811, 15.194], [6.553, 4.331, 14.948], [0.363, 7.652, 13.434], [6.594, 6.988, 14.834], [1.0, 2.69, 15.59]]}, "run_times": ["melt and quench of 2 cells with the learned potential PET-MAD, 64 runs (166 atoms): 3,505 to 8,430 s each on 4 vCPUs (AMD EPYC).", "r²SCAN relaxation, 128 runs (166 atoms): 115 to 928 s each on 16 vCPUs (AMD EPYC, Intel Xeon).", "HSE06 single point, 4 runs (166 atoms): 408 to 660 s each on 16 vCPUs (AMD EPYC, Intel Xeon)."]}